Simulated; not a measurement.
{"formula": "TaW3", "space_group": "Fm-3m", "property": "barrier to an atom's migration", "of": {"atom": "W", "mechanism": "vacancy", "path": "the easiest"}, "method": {"name": "r²SCAN in a supercell, on paths from nudged elastic bands in the learned potential PET-MAD", "program": "The DFT code, with UPET 0.3.1 and ASE 3.30 for the paths"}, "notes": ["The barrier is the least energy, above the lowest form of one isolated vacancy, at which the hops that were found join into an endless path. The energy to make the vacancy, its binding to other defects, and zero-point motion are left out.", "The supercell has 64 atoms and repeats every 11.1 Å, with the crystal's lattice held. The vacancy is neutral, since the crystal is a metal.", "The potential's own values and the size corrections come from structures that the learned potential PET-MAD relaxed and DFT didn't. The potential was trained on r²SCAN.", "Each energy has its own size correction, for the strain between the defect and its periodic copies, which the potential finds in a cell of 256 atoms.", "An element's sites are numbered in the order in which the structure lists them.", "Fixed settings of the search for hops, unless a run says otherwise: BFGS relaxes the defect's forms to 0.015 eV/Å or for 150 steps, whichever comes first. A band starts with 5 to 9 images between its ends, and has springs of 1 eV/Å² and the improved tangent. FIRE moves it to 0.3 eV/Å or for 25 steps, and then, with its top image climbing and looser limits for the others, to 0.04 eV/Å or for 80 steps. A band that passes a resting place is split there. A top image that hasn't settled is then moved on its own, by BFGS. A hop is given up if its ends relax to other places, if over 0.12 eV/Å is left on its top image, or if an atom jumps over 2.2 Å between images. In a larger cell BFGS relaxes each form and saddle to 0.01 eV/Å or for 110 steps, with a saddle kept from moving along its band. Any band still running 120 minutes into the search is stopped, and so is any relaxation at 180 minutes.", "Fixed settings of DFT's correction of a hop: it takes up to 10 quasi-Newton steps, which start from the potential's force constants and move no atom over 0.2 Å. They end once the next is predicted to change the energy by under 0.02 eV, or 0.06 after the last that is allowed, and that change is added. A saddle whose first forces reach 0.15 eV/Å (rms) is also tested by a step off it, if any step is left.", "The values leave out spin–orbit coupling."], "caution": "Some of these results are doubtful; see the notes after them.", "values": {"barrier_eV": 3.15, "path_crosses_the_crystal": "in all three directions", "hops_calculated_in_DFT": [{"between": "W2 and W1", "length_Å": 2.77, "direction": "along ⟨111⟩", "saddle_above_the_lowest_form_eV": 3.15}], "neighbours_of_the_moving_atom": {"at_the_limiting_saddle": "3 Ta at 2.68 Å and 6 W at 2.77 to 3.21 Å", "nearest_other_atom_there": "Ta at 3.61 Å", "nearest_Ta_there_had_they_not_moved": "2.61 Å", "nearest_Ta_when_it_is_on_its_lattice_site": "6 at 3.19 Å"}, "size_correction_in_the_barrier_eV": 0.02, "by_the_learned_potential_alone": {"barrier_eV": 2.82, "energies_along_the_limiting_hop_without_size_correction_eV": [0.0, 0.81, 2.11, 2.59, 2.8, 2.34, 1.76], "limiting_hop_bows_by_Å": 0.0}}, "structure": {"cell": {"a": 6.39}, "sites": [["Ta", "4a", 0, 0, 0], ["W", "4b", 0.5, 0.5, 0.5], ["W", "8c", 0.25, 0.25, 0.25]], "relaxed_in": "r²SCAN", "starting_structure": "an ordered model of a disordered alloy, made by putting other elements into a structure from the Materials Project or the Crystallography Open Database and relaxing it with the learned potential PET-OMat"}, "ground_state": {"method": "r²SCAN", "program": "dft", "energy_above_hull_meV_per_atom": 6, "magnetic_order": "none"}, "notes_on_the_results": {"notes": ["As the potential relaxes it, without DFT, the vacancy is lowest at W2. It is 1.77 eV higher at W1.", "For the vacancy, DFT's energy is that of a structure which the potential relaxed and DFT didn't, since DFT's forces on it were already small. Only hops between W's own sites were tried, though in an alloy a path through another element's may be lower.", "On the potential's vacancy and saddle, r²SCAN found forces of 0.13 eV/Å (rms). Relaxing the saddle in r²SCAN moved atoms by up to 0.11 Å. That took 1 step for the saddle.", "In the supercell the potential has 2.80 eV for the saddle that limits its own easiest path, and on the same structures, with no atom moved, a second potential, PET-OMat, has 2.84 eV.", "The search follows a limited number of forms and hops, and can miss a lower path. Of 2 candidate hops, 1 was followed to a saddle."]}, "run_times": {"this_property": ["The learned potential PET-MAD, relaxations and nudged elastic bands for a vacancy's hops (63 atoms, at least 1 path, minima and saddles relaxed again with 255 atoms): 93 s on 16 vCPUs (AMD EPYC).", "The learned potential PET-MAD, finite-difference Hessian to precondition DFT's steps, 2 runs (63 atoms): 38 to 52 s each on 4 vCPUs (Intel Xeon).", "r²SCAN single point, 4 runs (63 atoms, 4×4×4 k-mesh): 53 s to 3.9 min each on 16 vCPUs (AMD EPYC), summing to 7.0 min.", "Together these used 2.4 vCPU-hours."]}}